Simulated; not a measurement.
{"formula": "Y(SeO3)Br", "space_group": "Pnma", "property": "spin–orbit splittings at the band edges", "method": {"name": "r²SCAN with spin–orbit coupling", "program": "dft", "known_error": "In our tests on 11 semiconductors with no atom heavier than tellurium, r²SCAN's split-off energies were typically 5% under the measured ones (in Carrier and Wei, arXiv:cond-mat/0403409), while its gaps are usually too narrow, and its spin splittings have had only one test against measurement (Sakano et al., arXiv:1205.3005)."}, "notes": ["The bands, and so the gap, were made self-consistent with spin–orbit coupling, with no atom moved.", "The crystal has an inversion, which with time reversal keeps every level twofold, so no band's spins are split.", "Coordinates of k are in the reciprocal axes of the conventional cell.", "The remaining notes are on the crystal's structure and ground state.", "The gap in r²SCAN is typically 20 to 30% too narrow, by our tests."], "values": {"r²SCAN_gap_without_the_coupling_eV": 4.6, "r²SCAN_gap_with_the_coupling_eV": 4.56, "valence_top_at": "near k = (0.25, 0.21, 0.04)", "conduction_bottom_at": "near k = (0.46, 0.4, 0.48)", "valence_spin_splitting_meV": 0, "valence_spin_splitting_coefficient_α_eV_Å": 0, "conduction_spin_splitting_meV": 0, "conduction_spin_splitting_coefficient_α_eV_Å": 0}, "structure": {"cell": {"a": 7.505, "b": 6.911, "c": 8.987}, "sites": [["Y", "4c", 0.1061, 0.25, 0.0285], ["Se", "4c", 0.2198, 0.25, 0.6329], ["Br", "4c", 0.4486, 0.25, 0.1774], ["O", "4c", 0.2545, 0.25, 0.817], ["O", "8d", 0.1351, 0.5728, 0.0715]], "relaxed_in": "r²SCAN", "starting_structure": "a guess, made by putting other elements into another crystal's structure, and relaxing or resizing it with learned potentials"}, "ground_state": {"method": "r²SCAN", "program": "dft", "energy_above_hull_meV_per_atom": 0, "magnetic_order": "none"}, "notes_on_the_results": {"notes": ["Without the coupling, neither edge is a threefold level that lies clear of the other bands, so no split-off energy is given."]}, "run_times": {"this_property": ["r²SCAN+SOC single point with band energies (24 atoms, 24 k-points, with a search for the band edges over many further k-points): 32 s on 16 vCPUs (Intel Xeon)."]}}